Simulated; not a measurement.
{"formula": "La3Al4Sn2", "space_group": "P-62m", "property": "plasma frequency and Fermi velocity", "method": {"name": "r²SCAN", "program": "The DFT code and BoltzTraP2 26.3.1", "known_error": "In our tests on 28 metals, its plasma frequencies missed the measured ones by 13% in the median and were mostly too high, most of all in the magnets Fe and FeSn, at 1.7 and 2.6 times the measured."}, "notes": ["BoltzTraP2 interpolated the bands from 96 irreducible k-points. The sums over the Fermi surface are at 300 K, without spin–orbit coupling. The plasma frequency is Drude's, unscreened. All electrons are taken to have one mean free path λ, which isn't calculated. Correlations that make electrons heavier are left out."], "caution": "The crystal's structure or ground state is in some doubt; see the notes after the results.", "values": {"plasma_frequency_eV": 1.88, "rms_fermi_velocity_1e5_m_per_s": 3.75, "resistivity_times_mean_free_path_1e-16_ohm_m2": 57.4, "lowest_plasma_frequency_eV": 1.15, "highest_plasma_frequency_eV": 2.81, "resistivity_times_mean_free_path_along_best_axis_1e-16_ohm_m2": 28.0, "resistivity_times_mean_free_path_along_worst_axis_1e-16_ohm_m2": 120}, "structure": {"cell": {"a": 7.623, "c": 4.547}, "sites": [["La", "3f", 0.392, 0, 0], ["Al", "1a", 0, 0, 0], ["Al", "3g", 0.776, 0, 0.5], ["Sn", "2d", "1/3", "2/3", 0.5]], "relaxed_in": "r²SCAN", "starting_structure": "a calculated one from the Alexandria database"}, "ground_state": {"method": "r²SCAN", "program": "dft", "energy_above_hull_meV_per_atom": 69, "magnetic_order": "none"}, "notes_on_the_results": {"notes": ["The plasma frequency is 1.15 eV in the ab plane and 2.81 along c, with a root mean square of 1.88. On their own k-mesh, these sums have 0.24 states per eV and atom at the Fermi level.", "The resistivity times λ is 120 × 10⁻¹⁶ Ω m² in the ab plane and 28.0 along c, with a harmonic mean of 57.4.", "The remaining notes are on the crystal's structure and ground state.", "The crystal lies 69 meV per atom above another structure of this formula, one from Alexandria in space group C2/m."]}, "run_times": {"this_property": ["r²SCAN single point with band energies (9 atoms, 225 k-points, bands at 42 k-points): 21 s on 4 vCPUs (Intel Xeon).", "r²SCAN single point with band energies, 2 runs (9 atoms, 225 k-points): 16 s (bands at 96 k-points) and 52 s (bands at 320 k-points) on 16 vCPUs (Intel Xeon).", "BoltzTraP2, band interpolation and Boltzmann transport, 2 runs (9 atoms, 6 bands): 2 s (96 irreducible k-points) and 3 s (42 irreducible k-points) on 4 vCPUs (Intel Xeon).", "Together these used 20 vCPU-minutes."]}}